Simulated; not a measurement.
{"material": "amorphous SiO₂/largely crystalline HfO₂ with an oxide layer of 50% La and 50% Zr", "family": "dipole layers between amorphous silica and largely crystalline hafnia", "design": {"dopant": "Zr", "codopant": "La", "share": 50}, "added_cations_1e14_per_cm2": {"La": 3.63, "Zr": 3.63}, "method": "Learned potentials made this structure. NEP89 quenched the two films, and PET-MAD relaxed them, and then, with every mass set to 25 u, melted the middle of the stack at 5000 K, held it at 3200 K for 4.5 ps, cooled it to 1400 K in 9 ps and then to 100 K, and relaxed it. r²SCAN at 500 eV (PAW, Γ point, dipole correction) then relaxed it for up to 12 steps, towards 0.12 eV/Å. Atoms tagged 0 stayed where the potentials put them, and those tagged 2 moved as one body. The undoped stacks' and crystalline oxides' values were calculated beforehand in the DFT code, with the same PAW files. A threshold shift is the vacuum step of a blank, which is the same stack with a layer of HfO₂, less this stack's.", "check_against_measurements": "This method missed its check: for six elements, differences between mean shifts were 0.32 V off, where 0.25 was allowed and predicting no change gives 0.44. That supports a large change's direction, and not its size. The other quantities are unchecked. No measured shift was compared for Zr.", "limits": "There is no silicon channel, gate metal or fixed charge, and the layer was put at the interface by hand. The potentials have no explicit long-range electrostatics. PET-MAD's energies favour large dipoles more than r²SCAN's do, so it probably exaggerates differences between layers. The slab's free faces can set its gap. The melt's height is fixed by an assumed volume for each oxide, which the added thickness mostly repeats.", "note": "This is one small glass. Its step scatters from glass to glass by 0.6 to 1.2 V, depending on the layer, so only the mean of many is a prediction. A state's shares are as the DFT code divides it among the atoms, and another division would give other shares.", "zero_of_the_shifts": "The blank only adds HfO₂ to HfO₂, which should shift nothing, yet its vacuum step lies 0.26 ± 0.05 V from that of the stack with no layer, for an unknown cause. So the zero of these shifts is unsure by about that much, and those from the blank were mostly more negative than the measured ones.", "threshold_shift_of_all_cells_V": {"mean": -0.437, "standard_error": 0.067, "cells": 128, "mean_from_the_stack_with_no_layer": -0.173}, "r2SCAN": {"vacuum_step_hafnia_less_silica_eV": -1.645, "slab_gap_eV": 4.13, "highest_filled_state_shares": {"O": 0.95, "Si": 0.02, "Hf": 0.01, "La": 0.02, "Zr": 0.01}, "lowest_empty_state_shares": {"O": 0.33, "Si": 0.01, "Hf": 0.05, "La": 0.36, "Zr": 0.25}, "threshold_shift_V": -0.358, "largest_force_left_eV_per_angstrom": 0.096, "dopants": {"La": {"effective_coordination_number": 5.77, "oxygen_bond_angstrom": 2.457, "share_of_its_oxygens_on_Si": 0.48, "share_of_its_oxygens_on_Hf": 0.43}, "Zr": {"effective_coordination_number": 5.72, "oxygen_bond_angstrom": 2.11, "share_of_its_oxygens_on_Si": 0.48, "share_of_its_oxygens_on_Hf": 0.43}}, "Si_O_Si_bridges": 42, "oxygens_on_one_Si": 12, "O_O_bonds": 0}, "structure_from_the_learned_potentials": {"cell_angstrom": [10.5, 10.5, 30.0], "elements": "O O Si O Si Si Si O O O O Si O O O O O O O Si O Si O Si O Si Si O O Si O Si O O O O O Si O O Si O Si Si O O Si O O O O Si Si O O O Si O Si O O O O O O O O Si O Si Si O Hf O O Hf O Hf O O Hf O Hf O O O O O Hf Hf O O Hf O O O O Hf O O Hf O O O O O O O Hf Hf O O O O Hf O Hf O Hf Hf O O Hf Hf Hf O O Hf O O Hf O Hf O O O O Hf O Hf O O O O O La O Zr O O O Zr La La O O O O O O Zr La O O Zr O", "tags": "0111000110110110100101010110110110111100010001011111101100011000100111012211111112222121122112112121121111221221212222211222112122222111221121211111111111111111111111", "positions_angstrom": [[1.367, 3.552, 9.211], [10.142, 5.545, 13.286], [6.821, 4.971, 9.719], [2.985, 6.712, 15.731], [2.68, 0.043, 7.416], [1.785, 3.06, 7.714], [7.221, 2.867, 6.1], [4.521, 10.432, 12.52], [9.315, 0.955, 9.133], [1.906, 1.447, 7.648], [5.947, 8.168, 12.23], [4.47, 8.861, 12.335], [5.672, 4.278, 8.803], [0.03, 2.948, 14.171], [3.805, 8.2, 13.698], [3.459, 10.0, 8.762], [8.352, 6.426, 14.943], [0.466, 3.497, 6.789], [2.461, 7.602, 8.741], [8.988, 6.656, 13.476], [6.526, 1.433, 5.698], [1.549, 9.994, 15.785], [8.234, 2.994, 7.452], [8.079, 0.356, 10.068], [9.153, 5.465, 6.722], [3.876, 7.964, 15.312], [7.203, 2.672, 11.767], [6.089, 9.77, 6.932], [4.208, 4.01, 14.408], [5.701, 4.267, 13.912], [8.081, 5.749, 9.04], [10.413, 0.166, 10.102], [0.827, 3.738, 11.818], [5.876, 3.805, 6.312], [7.046, 1.34, 10.853], [0.201, 9.141, 15.479], [6.01, 6.056, 10.616], [1.591, 2.816, 10.683], [10.291, 7.312, 8.035], [7.688, 7.738, 7.51], [4.943, 3.433, 7.623], [5.933, 3.06, 12.761], [8.811, 6.591, 7.843], [9.366, 3.856, 6.569], [3.839, 0.305, 6.268], [3.73, 8.426, 10.925], [5.399, 0.698, 6.664], [3.085, 2.642, 11.193], [7.943, 7.618, 17.165], [5.741, 5.726, 13.222], [1.202, 5.046, 17.234], [9.388, 9.452, 14.4], [6.403, 6.643, 12.06], [5.242, 8.067, 8.722], [7.46, 3.888, 10.754], [9.619, 8.169, 13.439], [3.756, 8.474, 9.294], [8.5, 3.417, 5.18], [6.584, 8.789, 8.1], [1.798, 4.632, 14.334], [7.943, 9.452, 15.066], [1.533, 9.385, 7.119], [3.312, 3.668, 7.413], [7.314, 9.8, 9.148], [2.515, 2.814, 16.625], [0.505, 9.265, 9.512], [5.182, 1.82, 7.855], [9.245, 1.956, 14.098], [9.178, 10.216, 11.132], [0.613, 4.253, 13.341], [1.046, 8.33, 8.298], [0.95, 1.269, 10.669], [8.423, 9.555, 23.286], [4.925, 0.491, 24.813], [4.931, 4.029, 21.077], [1.418, 10.471, 19.411], [1.374, 9.27, 21.13], [4.836, 5.258, 19.317], [8.418, 9.257, 21.112], [1.371, 6.747, 20.86], [10.197, 2.616, 20.711], [10.17, 5.423, 23.004], [1.418, 4.304, 23.29], [3.173, 0.167, 23.001], [3.171, 5.415, 22.995], [4.935, 1.737, 15.571], [10.173, 0.172, 22.993], [6.616, 6.34, 18.972], [1.448, 5.269, 19.397], [6.672, 6.891, 24.386], [1.42, 0.489, 24.814], [6.68, 3.816, 19.097], [4.942, 10.493, 19.513], [1.418, 2.932, 24.764], [3.148, 9.283, 19.263], [10.193, 1.31, 19.032], [4.917, 2.933, 24.768], [8.372, 5.208, 19.4], [3.17, 2.889, 22.808], [4.972, 9.23, 21.139], [6.653, 2.618, 20.733], [8.419, 5.743, 24.82], [2.993, 9.207, 16.031], [10.174, 3.902, 19.146], [3.307, 1.27, 18.889], [1.403, 4.023, 21.12], [10.171, 8.146, 22.807], [6.671, 8.144, 22.803], [6.66, 7.818, 20.654], [10.172, 6.893, 24.392], [4.922, 5.742, 24.809], [4.918, 6.73, 20.818], [10.173, 2.896, 22.806], [8.412, 4.023, 21.109], [3.172, 6.888, 24.383], [3.172, 8.141, 22.799], [10.173, 1.64, 24.388], [6.673, 0.172, 22.996], [6.672, 1.638, 24.391], [3.194, 2.638, 20.667], [6.646, 1.227, 19.249], [8.423, 0.49, 24.814], [1.422, 9.555, 23.285], [3.172, 1.638, 24.392], [10.141, 7.882, 20.67], [3.121, 3.97, 19.174], [8.421, 8.185, 24.759], [3.15, 7.839, 20.67], [4.921, 8.183, 24.757], [8.424, 2.931, 24.761], [4.921, 4.3, 23.289], [6.672, 5.419, 22.998], [8.422, 4.307, 23.291], [10.14, 6.471, 19.005], [6.694, 9.157, 19.123], [8.394, 6.725, 20.82], [1.424, 8.183, 24.758], [4.923, 9.554, 23.285], [1.483, 1.472, 20.802], [8.467, 0.067, 19.444], [1.424, 5.742, 24.815], [8.472, 1.506, 20.921], [6.667, 2.893, 22.81], [8.683, 2.142, 15.597], [8.098, 0.25, 17.436], [3.625, 1.82, 13.225], [8.386, 4.96, 17.297], [6.8, 5.972, 16.5], [10.196, 9.248, 19.157], [5.192, 10.459, 17.426], [5.409, 7.858, 15.925], [3.526, 1.04, 16.718], [10.116, 6.766, 16.669], [0.216, 2.721, 17.032], [7.999, 6.536, 12.222], [1.39, 0.236, 17.243], [8.391, 2.459, 12.831], [3.129, 6.462, 19.081], [4.965, 5.076, 17.157], [6.695, 4.266, 15.182], [6.907, 9.27, 16.818], [6.775, 2.354, 16.916], [9.739, 0.425, 13.844], [2.109, 0.701, 14.88], [3.022, 4.725, 15.966], [4.859, 1.481, 20.956]]}, "structure_after_r2SCAN": {"cell_angstrom": [10.5, 10.5, 30.0], "elements": "O O Si O Si Si Si O O O O Si O O O O O O O Si O Si O Si O Si Si O O Si O Si O O O O O Si O O Si O Si Si O O Si O O O O Si Si O O O Si O Si O O O O O O O O Si O Si Si O Hf O O Hf O Hf O O Hf O Hf O O O O O Hf Hf O O Hf O O O O Hf O O Hf O O O O O O O Hf Hf O O O O Hf O Hf O Hf Hf O O Hf Hf Hf O O Hf O O Hf O Hf O O O O Hf O Hf O O O O O La O Zr O O O Zr La La O O O O O O Zr La O O Zr O", "tags": "0111000110110110100101010110110110111100010001011111101100011000100111012211111112222121122112112121121111221221212222211222112122222111221121211111111111111111111111", "positions_angstrom": [[1.367, 3.552, 9.211], [10.322, 5.509, 13.103], [6.844, 4.942, 9.696], [3.113, 6.603, 15.621], [2.68, 0.043, 7.416], [1.785, 3.06, 7.714], [7.221, 2.867, 6.1], [4.673, 10.385, 12.507], [9.34, 0.945, 9.103], [1.906, 1.447, 7.648], [6.094, 8.167, 12.112], [4.605, 8.825, 12.268], [5.672, 4.278, 8.803], [0.143, 2.924, 14.066], [3.953, 8.078, 13.578], [3.459, 10.0, 8.762], [8.527, 6.369, 14.716], [0.466, 3.497, 6.789], [2.461, 7.602, 8.741], [9.16, 6.612, 13.252], [6.526, 1.433, 5.698], [1.727, 9.863, 15.526], [8.234, 2.994, 7.452], [8.104, 0.346, 10.03], [9.153, 5.465, 6.722], [4.036, 7.82, 15.175], [7.322, 2.653, 11.651], [6.089, 9.77, 6.932], [4.355, 3.985, 14.249], [5.855, 4.247, 13.792], [8.081, 5.749, 9.04], [10.423, 0.161, 10.086], [1.023, 3.65, 11.775], [5.876, 3.805, 6.312], [7.053, 1.332, 10.768], [0.384, 9.003, 15.218], [6.014, 5.975, 10.624], [1.692, 2.742, 10.601], [10.291, 7.312, 8.035], [7.688, 7.738, 7.51], [4.943, 3.433, 7.623], [6.072, 3.077, 12.63], [8.811, 6.591, 7.843], [9.366, 3.856, 6.569], [3.839, 0.305, 6.268], [3.774, 8.425, 10.912], [5.399, 0.698, 6.664], [3.221, 2.538, 10.961], [8.16, 7.507, 16.915], [5.94, 5.76, 13.229], [1.38, 4.878, 17.022], [9.589, 9.374, 14.132], [6.529, 6.632, 11.993], [5.242, 8.067, 8.722], [7.59, 3.859, 10.646], [9.817, 8.108, 13.152], [3.756, 8.474, 9.294], [8.5, 3.417, 5.18], [6.584, 8.789, 8.1], [1.943, 4.585, 14.243], [8.126, 9.372, 14.762], [1.533, 9.385, 7.119], [3.312, 3.668, 7.413], [7.314, 9.8, 9.148], [2.677, 2.646, 16.349], [0.505, 9.265, 9.512], [5.182, 1.82, 7.855], [9.414, 1.866, 13.902], [9.184, 10.214, 11.108], [0.776, 4.218, 13.251], [1.046, 8.33, 8.298], [0.99, 1.232, 10.64], [8.61, 9.304, 22.983], [5.112, 0.24, 24.51], [5.124, 3.799, 20.783], [1.6, 10.262, 19.121], [1.563, 9.047, 20.827], [5.036, 5.056, 19.056], [8.604, 9.023, 20.804], [1.572, 6.532, 20.597], [10.384, 2.386, 20.422], [10.357, 5.172, 22.702], [1.605, 4.053, 22.987], [3.36, -0.084, 22.699], [3.358, 5.164, 22.692], [5.081, 1.668, 15.332], [10.36, -0.079, 22.691], [6.821, 6.151, 18.67], [1.637, 5.066, 19.148], [6.86, 6.64, 24.084], [1.608, 0.238, 24.512], [6.882, 3.623, 18.811], [5.142, 10.285, 19.211], [1.605, 2.68, 24.461], [3.336, 9.084, 18.954], [10.379, 1.096, 18.773], [5.104, 2.682, 24.465], [8.582, 5.003, 19.129], [3.357, 2.638, 22.505], [5.157, 9.004, 20.832], [6.849, 2.398, 20.44], [8.607, 5.492, 24.518], [3.171, 9.1, 15.854], [10.356, 3.701, 18.879], [3.516, 1.081, 18.596], [1.599, 3.788, 20.827], [10.358, 7.895, 22.504], [6.858, 7.893, 22.501], [6.856, 7.608, 20.34], [10.359, 6.642, 24.09], [5.109, 5.49, 24.506], [5.122, 6.512, 20.531], [10.36, 2.645, 22.504], [8.602, 3.792, 20.821], [3.36, 6.637, 24.08], [3.359, 7.889, 22.496], [10.36, 1.388, 24.085], [6.86, -0.079, 22.694], [6.86, 1.386, 24.089], [3.392, 2.414, 20.362], [6.843, 1.017, 18.976], [8.61, 0.238, 24.511], [1.609, 9.303, 22.983], [3.359, 1.387, 24.089], [10.337, 7.666, 20.375], [3.325, 3.77, 18.876], [8.608, 7.934, 24.457], [3.348, 7.636, 20.366], [5.108, 7.932, 24.454], [8.611, 2.68, 24.459], [5.108, 4.049, 22.986], [6.86, 5.168, 22.695], [8.609, 4.055, 22.989], [10.343, 6.272, 18.76], [6.862, 8.961, 18.819], [8.581, 6.502, 20.541], [1.611, 7.932, 24.456], [5.11, 9.303, 22.983], [1.686, 1.25, 20.508], [8.665, -0.142, 19.155], [1.611, 5.491, 24.513], [8.659, 1.277, 20.646], [6.854, 2.642, 22.508], [8.829, 1.97, 15.392], [8.312, 0.067, 17.173], [3.758, 1.825, 13.032], [8.628, 4.833, 17.032], [7.011, 5.854, 16.294], [10.402, 9.027, 18.851], [5.412, 10.333, 17.115], [5.578, 7.699, 15.753], [3.706, 0.88, 16.454], [10.327, 6.622, 16.412], [0.385, 2.573, 16.757], [8.133, 6.493, 12.029], [1.54, 0.107, 16.975], [8.546, 2.378, 12.657], [3.322, 6.259, 18.808], [5.15, 4.922, 16.92], [6.898, 4.145, 15.011], [7.109, 9.13, 16.516], [6.915, 2.187, 16.669], [9.992, 0.365, 13.638], [2.293, 0.549, 14.608], [3.225, 4.606, 15.865], [5.049, 1.251, 20.668]]}, "run_times": ["melt and quench of 2 cells with the learned potential PET-MAD, 64 runs (166 atoms): 2,901 to 5,282 s each on 4 vCPUs (AMD EPYC, Intel Xeon).", "r²SCAN relaxation, 128 runs (166 atoms): 140 to 1,942 s each on 16 vCPUs (AMD EPYC, Intel Xeon).", "HSE06 single point, 4 runs (166 atoms): 425 to 568 s each on 16 vCPUs (AMD EPYC)."]}